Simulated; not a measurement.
{"formula": "Sr2CrO3Cl", "space_group": "P4/nmm", "property": "altermagnetism and spin splitting", "method": {"name": "r²SCAN+U (U = 1 eV on Cr)", "program": "dft", "known_error": "Its classing of a given order agreed with a second analysis for all 137 antiferromagnets in our tests, so it is as sure as the calculated order and structure."}, "notes": ["These values belong to the calculated collinear order, which may well not be the real one, and another order would have others.", "In the calculated order, spins are opposed in all of the Cr–Cr pairs at 3.94 Å and in none at 5.57 Å. The real crystal's pattern can be another.", "The remaining notes are on the crystal's structure and ground state.", "In our tests on oxides, the gap in r²SCAN with a U missed measured ones by 0.5 eV on average, and was about as often too wide as too narrow.", "r²SCAN+U can choose the wrong magnetic order, or give one to a crystal that really has none."], "caution": "The crystal's structure or ground state is in some doubt; see the notes after the results.", "values": {"is_altermagnet": false, "largest_spin_moment_within_a_sphere_μB": 2.28}, "structure": {"origin_choice": 2, "cell": {"a": 3.937, "c": 14.099}, "sites": [["Sr", "2c", 0.25, 0.25, 0.0952], ["Sr", "2c", 0.25, 0.25, 0.3411], ["Cr", "2c", 0.25, 0.25, 0.7888], ["O", "2c", 0.25, 0.25, 0.9223], ["O", "4f", 0.75, 0.25, 0.2283], ["Cl", "2c", 0.25, 0.25, 0.5797]], "relaxed_in": "r²SCAN+U (U = 1 eV on Cr)", "starting_structure": "a calculated one, made by putting other elements into a structure from the Materials Project or the Crystallography Open Database and relaxing it with the learned potential PET-OMat"}, "ground_state": {"method": "r²SCAN+U", "program": "dft", "energy_above_hull_meV_per_atom": 0, "magnetic_order": "antiferromagnetic"}, "notes_on_the_results": {"notes": ["It isn't an altermagnet, since a translation takes one spin's atoms to the other's, which makes the two spins' bands the same at every k-point. None of the orders that were searched is one.", "The remaining notes are on the crystal's structure and ground state.", "In rougher runs, whose k-points may differ, another magnetic order lies only 1.7 meV per Cr above the one that is given, and has a gap in r²SCAN+U that is about 0.4 eV narrower."]}}